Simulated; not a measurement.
{"material": "BaGeO₃/KTaO₃ on GdScO₃(001)", "family": "junctions of perovskite oxides", "design": {"substrate": "GdScO3", "face": "001", "first": "BaGeO3", "second": "KTaO3"}, "method": "PAW at 520 eV. Each layer is relaxed in r²SCAN as a strained bulk crystal. Its band edges are those of a dielectric-dependent hybrid, which is PBE0 with its share of exact exchange set once to the inverse of the layer's electronic permittivity in r²SCAN. r²SCAN adds the shifts from a finer k-mesh and from spin–orbit coupling. The potentials at the atoms of an r²SCAN superlattice line up the two layers, whose middles are held while the interfaces relax, and the barriers are the mean of its two interfaces'.", "check_against_measurements": {"summary": "The barrier for holes was compared with five measured junctions (Schafranek et al., 2011; Treske et al., 2015; Baniecki et al., 2017; Kim et al., 2019; Hoffmann et al., 2026), which are too few for a verdict. Two of the five are photoemission values that their authors think 0.3 and 0.4 eV too small, and two more junctions were left out since laboratories disagree. Its mean error was 0.58 eV in a value, more than the measured values' mean size of 0.34 eV, and 0.43 eV in a change between two junctions, which beats predicting no change (0.73 eV) only through one of the five. Two barriers calculated as 1.1 eV were measured as 0.16 and 0.30 eV, and one calculated as −0.54 eV as 0.15 eV. HSE06, which hadn't been chosen beforehand, did better on the same five, with 0.37 eV in a value and 0.16 eV in a change. The barrier for electrons did worse than predicting no change, with a mean error of 1.2 eV on six junctions, whose values were derived from valence offsets and gaps, or from tunnelling fits that their authors call underestimates (Kim et al., 2017 and 2019; Cho et al., 2021). Alloys and the gaps are unchecked.", "properties": {"barrier for holes": {"bar": "missed, with too few cases, an error in a change of 0.43 eV, against a bar of 0.35 and 0.73 for predicting no change, and an error in a value of 0.58 eV, against a bar of 0.17", "least_change_taken_as_resolved": "0.75 eV"}}, "failed": {"barrier for electrons": "an error in a change of 0.83 eV, against a bar of 0.13 and 0.27 for predicting no change"}}, "no_result": "A layer has next to no gap in r²SCAN, so it has no permittivity to set the hybrid by.", "run_times": ["r²SCAN relaxation of a strained layer in the DFT code, 4 runs (20 atoms): 23 to 34 s each on 16 vCPUs (AMD EPYC, Intel Xeon).", "r²SCAN bands and permittivity of a strained layer in the DFT code, with no result: 8 s on 16 vCPUs (AMD EPYC).", "r²SCAN bands and permittivity of a strained layer in the DFT code (20 atoms): 56 s on 16 vCPUs (AMD EPYC).", "r²SCAN relaxation of the superlattice (120 atoms): 414 s on 16 vCPUs (Intel Xeon)."]}